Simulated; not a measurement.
{"formula": "Ti5ZnAl2", "space_group": "I4/mmm", "property": "orbital make-up of the electronic states", "method": {"name": "r²SCAN, with Löwdin's projections of the states", "program": "our DFT code", "known_error": "In our tests on 61 crystals, our DFT code and VASP agreed within 0.05 eV on a centre and 1 point on a share nine times in ten, but another choice of orbitals often changes a share by 10 to 60% of itself, and typically moves a centre by 0.1 eV, or by 0.3 for an early metal's d and 0.7 for a metal's p."}, "notes": ["Our DFT code projects the states on free atoms' orbitals, made orthogonal by Löwdin's method, and our own script averages over energy, so counts and shares are approximate.", "A shell's centre is the mean energy of the middle 80% of its filled states, over all its element's atoms, and its marks are the means around their 10% and 90% points. Its count includes its share of the bonds, so a formally empty shell has one too.", "In our tests against measurement (in arXiv:1505.05245 and arXiv:2007.11150), r²SCAN put the d states of Zn and Cd 1.6 to 3.2 eV too high.", "Energies are from the Fermi level, and states are counted down to −17 eV. A shell may have gaps between its marks, so its centre is a mean and needn't be a level. Weight in a distant band can pull a mark far out, and the centre too.", "Densities of states are of both spins, and are converged to about 5%, except beside narrow peaks and in dips. Those at the Fermi level are averaged over about 0.1 eV, so beside a steep edge they take in its tail.", "The rest of the states lies in shells that aren't named, such as most elements' outer s, or in no orbital, as between the atoms. Most metals' empty p shells aren't projected on, so their neighbours' counts and shares take in part of that weight."], "caution": "The crystal's structure or ground state is in some doubt; see the notes after the results.", "values": {"filled_shells": {"Ti 3d": {"electrons_per_atom": 3.0, "centre_eV": -1.27, "lower_mark_eV": -3.5, "upper_mark_eV": -0.3}, "Zn 3d": {"electrons_per_atom": 9.9, "centre_eV": -7.0, "lower_mark_eV": -7.1, "upper_mark_eV": -6.9}, "Al 3p": {"electrons_per_atom": 2.5, "centre_eV": -3.06, "lower_mark_eV": -6.6, "upper_mark_eV": -1.0}}, "states_at_the_fermi_level_per_eV_per_atom": 0.97, "mean_states_per_eV_per_atom_in_ranges_from_the_fermi_level": {"−1.5 to 0 eV": 0.99, "−0.3 to 0 eV": 0.77, "0 to 0.3 eV": 1.0, "0 to 1.5 eV": 0.91}, "shares_at_the_fermi_level_percent": {"Ti 3d": 84, "Al 3p": 6, "the rest": 10}, "states_at_the_fermi_level_per_eV_per_atom_of_its_element": {"Ti 3d": 1.29, "Zn 3d": 0.024, "Al 3p": 0.22}}, "structure": {"cell": {"a": 4.005, "c": 16.051}, "sites": [["Ti", "2a", 0, 0, 0], ["Ti", "8g", 0, 0.5, 0.1263], ["Zn", "2b", 0, 0, 0.5], ["Al", "4e", 0, 0, 0.2493]], "relaxed_in": "r²SCAN", "starting_structure": "a calculated one from the Alexandria database"}, "ground_state": {"method": "r²SCAN", "program": "our DFT code", "energy_above_hull_meV_per_atom": 53, "magnetic_order": "ferrimagnetic", "kind_of_order_is_decided_in_this_method": false}, "notes_on_the_results": {"notes": ["Within 1.5 eV of the Fermi level the density of states, per eV and atom and averaged over about 0.1 eV, is highest (1.33) at −0.45 eV. Within 1.5 eV of the Fermi level it is lowest (0.71) at +0.45 eV.", "The remaining notes are on the crystal's structure and ground state.", "The magnetic order is undecided, since the lowest states are too close to rank with confidence. DFT often gives a metal weak moments that the real one lacks, so this one's may not be real."]}, "run_times": {"this_property": ["Our DFT code, r²SCAN single point with density of states, 2 runs (8 atoms, 17×17×17 k-mesh for the density of states, spin-polarised): 41 s (9×9×9 k-mesh) and 86 s (14×14×14 k-mesh) on 16 vCPUs (AMD EPYC)."]}}